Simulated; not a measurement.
{"material": "amorphous Al₀.₅La₀.₅O₁.₂₉N₀.₁₄ on 4H-SiC", "family": "amorphous insulators on GaN and silicon carbide", "design": {"channel": "4H-SiC", "host": "Al", "guest": "La", "share": 0.5, "nitrogen": 0.1}, "what": "one periodic stack of amorphous Al₀.₅La₀.₅O₁.₂₉N₀.₁₄ and 4H-SiC(0001), with two interfaces", "formula": "Al20La20C120H24N6O63Si120", "method": "Quenched from the melt with the learned potential PET-MAD, and partly relaxed in r²SCAN with the channel's inner planes held. The barriers use this stack's line-up, HSE06 edges for the channel, and dielectric-dependent PBE0 edges for the vibrating glass. The channel is two mirrored halves, whose backs are capped with hydrogen and face each other across a gap.", "check_against_measurements": {"summary": "Barriers for holes were compared with 18 photoemission values from three groups, mostly of simple oxides on GaN. A change of insulator within one group's values was 0.63 eV off, against 1.03 eV for predicting no change, but among the metal oxides alone it was hardly better than predicting no change. Barriers for electrons failed the same check (1.6 eV off, no better than no change), and oxynitrides, the interface's own dipole and the other properties are unchecked.", "properties": {"barrier for holes": {"bar": "missed, with an error in a change of 0.63 eV, where 0.5 was allowed and predicting no change gives 1.03", "least_change_taken_as_resolved": "0.65 eV"}}, "failed": {"barrier for electrons": "an error in a change of 1.63 eV, against a bar of 0.50 and 1.60 for predicting no change"}}, "known_limit": "Against 12 measured cases on GaN and SiC, ten of this method's conduction edges were within about 0.8 eV, as often high as low. MgO's was about 3 eV too low, and that of an oxide of Al and Ti 1.5 eV too high. So a change in the barrier for electrons between insulators was no better than predicting none.", "caveats": ["By our own rule, a cell is partly crystallised if its cations' strongest Bragg peak is over half a perfect crystal's. Glassy ones have 0.15 to 0.4 of it, and some lie between.", "The hybrid's gaps of these glasses can miss those of real films by about 2 eV either way. Silica's is 9.9 eV against a measured 8.9 (Afanas'ev and Stesmans, 2000), and MgO's barriers on GaN are 2.3 eV for holes and 0.1 for electrons, against a measured 1.2 and 2.8 (Supardan and colleagues, 2019)."], "against_photoemission": "This very pair wasn't compared. In the check's Al₂O₃ on 4H-SiC, the insulator's conduction edge over the channel's valence edge is 0.82 eV below one group's measured value, and the barrier for holes is 0.71 eV above one group's measured value. In the check's Al₂Hf₂O₇ on 4H-SiC, the insulator's conduction edge over the channel's valence edge is 0.24 eV below one group's measured value, and the barrier for holes is 1.01 eV above one group's measured value. Nitrogen moves the valence edge, and this design may miss by another amount.", "quench_ps": 13.8, "partly_crystallised": false, "strongest_bragg_peak_of_the_cations": 0.228, "barriers_ev": {"electrons": 0.26, "holes": 1.759}, "r2scan_gap_at_one_k_point_ev": 2.417, "largest_force_left_ev_angstrom": 0.248, "structure_from_learned_potential": {"lattice_angstrom": [[9.228, 5.328, 0.0], [-9.228, 5.328, 0.0], [0.0, 0.0, 45.71]], "sites_fractional": [["Si", 0.0022, 0.5, 0.598], ["Si", 0.1669, 0.8353, 0.5997], ["Si", 0.997, 0.0042, 0.5998], ["Si", 0.1608, 0.3314, 0.5996], ["Si", 0.3324, 0.6649, 0.5968], ["Si", 0.3302, 0.1672, 0.6014], ["Si", 0.497, 0.4981, 0.6007], ["Si", 0.6648, 0.8322, 0.6003], ["Si", 0.4979, 0.9951, 0.5982], ["Si", 0.662, 0.3331, 0.5991], ["Si", 0.8345, 0.671, 0.5976], ["Si", 0.8257, 0.167, 0.6036], ["C", 0.1662, 0.6685, 0.5853], ["C", 0.3326, 0.0008, 0.5864], ["C", 0.1641, 0.1661, 0.5859], ["C", 0.331, 0.4971, 0.5856], ["C", 0.5002, 0.8314, 0.5844], ["C", 0.497, 0.3331, 0.5859], ["C", 0.6648, 0.6654, 0.5866], ["C", 0.8299, 0.0008, 0.587], ["C", 0.6626, 0.1664, 0.5865], ["C", 0.8329, 0.5013, 0.5858], ["C", 0.0003, 0.8376, 0.5858], ["C", 0.9954, 0.3314, 0.5859], ["Si", 0.1666, 0.6671, 0.544], ["Si", 0.3332, 0.0006, 0.5448], ["Si", 0.1661, 0.1664, 0.5447], ["Si", 0.3329, 0.4988, 0.5444], ["Si", 0.5006, 0.8333, 0.5438], ["Si", 0.499, 0.333, 0.5447], ["Si", 0.6659, 0.6662, 0.5446], ["Si", 0.8328, 0.0007, 0.5452], ["Si", 0.6664, 0.1667, 0.5449], ["Si", 0.833, 0.4999, 0.5442], ["Si", 0.0002, 0.8347, 0.5443], ["Si", 0.9988, 0.3323, 0.5448], ["C", 0.1667, 0.5, 0.5308], ["C", 0.3333, 0.8333, 0.5308], ["C", 0.1667, 1.0, 0.5308], ["C", 0.3333, 0.3333, 0.5308], ["C", 0.5, 0.6667, 0.5308], ["C", 0.5, 0.1667, 0.5308], ["C", 0.6667, 0.5, 0.5308], ["C", 0.8333, 0.8333, 0.5308], ["C", 0.6667, 1.0, 0.5308], ["C", 0.8333, 0.3333, 0.5308], ["C", 0.0, 0.6667, 0.5308], ["C", 0.0, 0.1667, 0.5308], ["Si", 0.1667, 0.5, 0.4894], ["Si", 0.3333, 0.8333, 0.4894], ["Si", 0.1667, 1.0, 0.4894], ["Si", 0.3333, 0.3333, 0.4894], ["Si", 0.5, 0.6667, 0.4894], ["Si", 0.5, 0.1667, 0.4894], ["Si", 0.6667, 0.5, 0.4894], ["Si", 0.8333, 0.8333, 0.4894], ["Si", 0.6667, 1.0, 0.4894], ["Si", 0.8333, 0.3333, 0.4894], ["Si", 0.0, 0.6667, 0.4894], ["Si", 0.0, 0.1667, 0.4894], ["C", 0.1667, 0.6667, 0.4756], ["C", 0.3333, 0.0, 0.4756], ["C", 0.1667, 0.1667, 0.4756], ["C", 0.3333, 0.5, 0.4756], ["C", 0.5, 0.8333, 0.4756], ["C", 0.5, 0.3333, 0.4756], ["C", 0.6667, 0.6667, 0.4756], ["C", 0.8333, 0.0, 0.4756], ["C", 0.6667, 0.1667, 0.4756], ["C", 0.8333, 0.5, 0.4756], ["C", 0.0, 0.8333, 0.4756], ["C", 0.0, 0.3333, 0.4756], ["Si", 0.1667, 0.6667, 0.4343], ["Si", 0.3333, 0.0, 0.4343], ["Si", 0.1667, 0.1667, 0.4343], ["Si", 0.3333, 0.5, 0.4343], ["Si", 0.5, 0.8333, 0.4343], ["Si", 0.5, 0.3333, 0.4343], ["Si", 0.6667, 0.6667, 0.4343], ["Si", 0.8333, 0.0, 0.4343], ["Si", 0.6667, 0.1667, 0.4343], ["Si", 0.8333, 0.5, 0.4343], ["Si", 0.0, 0.8333, 0.4343], ["Si", 0.0, 0.3333, 0.4343], ["C", 1.0, 0.5, 0.4206], ["C", 0.1667, 0.8333, 0.4206], ["C", 0.0, 0.0, 0.4206], ["C", 0.1667, 0.3333, 0.4206], ["C", 0.3333, 0.6667, 0.4206], ["C", 0.3333, 0.1667, 0.4206], ["C", 0.5, 0.5, 0.4206], ["C", 0.6667, 0.8333, 0.4206], ["C", 0.5, 1.0, 0.4206], ["C", 0.6667, 0.3333, 0.4206], ["C", 0.8333, 0.6667, 0.4206], ["C", 0.8333, 0.1667, 0.4206], ["Si", 1.0, 0.5, 0.3792], ["Si", 0.1667, 0.8333, 0.3792], ["Si", 0.0, 0.0, 0.3792], ["Si", 0.1667, 0.3333, 0.3792], ["Si", 0.3333, 0.6667, 0.3792], ["Si", 0.3333, 0.1667, 0.3792], ["Si", 0.5, 0.5, 0.3792], ["Si", 0.6667, 0.8333, 0.3792], ["Si", 0.5, 1.0, 0.3792], ["Si", 0.6667, 0.3333, 0.3792], ["Si", 0.8333, 0.6667, 0.3792], ["Si", 0.8333, 0.1667, 0.3792], ["C", 0.1667, 0.6667, 0.3654], ["C", 0.3333, 0.0, 0.3654], ["C", 0.1667, 0.1667, 0.3654], ["C", 0.3333, 0.5, 0.3654], ["C", 0.5, 0.8333, 0.3654], ["C", 0.5, 0.3333, 0.3654], ["C", 0.6667, 0.6667, 0.3654], ["C", 0.8333, 0.0, 0.3654], ["C", 0.6667, 0.1667, 0.3654], ["C", 0.8333, 0.5, 0.3654], ["C", 0.0, 0.8333, 0.3654], ["C", 0.0, 0.3333, 0.3654], ["H", 0.1667, 0.6667, 0.342], ["H", 0.3333, 0.0, 0.342], ["H", 0.1667, 0.1667, 0.342], ["H", 0.3333, 0.5, 0.342], ["H", 0.5, 0.8333, 0.342], ["H", 0.5, 0.3333, 0.342], ["H", 0.6667, 0.6667, 0.342], ["H", 0.8333, 0.0, 0.342], ["H", 0.6667, 0.1667, 0.342], ["H", 0.8333, 0.5, 0.342], ["H", 0.0, 0.8333, 0.342], ["H", 0.0, 0.3333, 0.342], ["Si", 0.0056, 0.5067, 0.9991], ["Si", 0.174, 0.8373, 0.0002], ["Si", 0.005, 0.0125, 0.9982], ["Si", 0.1711, 0.3389, 0.0006], ["Si", 0.3352, 0.6713, 0.0045], ["Si", 0.3336, 0.1686, 0.0013], ["Si", 0.4981, 0.5031, 0.9998], ["Si", 0.6604, 0.8331, 0.0006], ["Si", 0.5058, 0.0049, 0.0016], ["Si", 0.6688, 0.3392, 0.9959], ["Si", 0.8367, 0.6743, 0.9975], ["Si", 0.8389, 0.1754, 0.9991], ["C", 0.1668, 0.6703, 0.015], ["C", 0.3369, 0.0034, 0.0146], ["C", 0.1689, 0.1712, 0.0143], ["C", 0.3353, 0.5033, 0.0152], ["C", 0.5018, 0.8384, 0.0159], ["C", 0.5026, 0.3373, 0.0124], ["C", 0.6684, 0.6693, 0.013], ["C", 0.8328, 0.0029, 0.0123], ["C", 0.6718, 0.1749, 0.0126], ["C", 0.8355, 0.5051, 0.0113], ["C", 0.0049, 0.8412, 0.0112], ["C", 0.0035, 0.3395, 0.0136], ["Si", 0.1658, 0.667, 0.0558], ["Si", 0.3336, 0.0003, 0.0556], ["Si", 0.1666, 0.167, 0.0553], ["Si", 0.3336, 0.4998, 0.0559], ["Si", 0.5009, 0.8346, 0.0563], ["Si", 0.5011, 0.3343, 0.0545], ["Si", 0.6673, 0.6669, 0.0547], ["Si", 0.8333, 0.0005, 0.0545], ["Si", 0.6681, 0.169, 0.0546], ["Si", 0.8332, 0.5005, 0.0539], ["Si", 0.0007, 0.8349, 0.0541], ["Si", 0.0003, 0.3345, 0.0549], ["C", 0.1667, 0.5, 0.0687], ["C", 0.3333, 0.8333, 0.0687], ["C", 0.1667, 1.0, 0.0687], ["C", 0.3333, 0.3333, 0.0687], ["C", 0.5, 0.6667, 0.0687], ["C", 0.5, 0.1667, 0.0687], ["C", 0.6667, 0.5, 0.0687], ["C", 0.8333, 0.8333, 0.0687], ["C", 0.6667, 1.0, 0.0687], ["C", 0.8333, 0.3333, 0.0687], ["C", 0.0, 0.6667, 0.0687], ["C", 0.0, 0.1667, 0.0687], ["Si", 0.1667, 0.5, 0.1102], ["Si", 0.3333, 0.8333, 0.1102], ["Si", 0.1667, 1.0, 0.1102], ["Si", 0.3333, 0.3333, 0.1102], ["Si", 0.5, 0.6667, 0.1102], ["Si", 0.5, 0.1667, 0.1102], ["Si", 0.6667, 0.5, 0.1102], ["Si", 0.8333, 0.8333, 0.1102], ["Si", 0.6667, 1.0, 0.1102], ["Si", 0.8333, 0.3333, 0.1102], ["Si", 0.0, 0.6667, 0.1102], ["Si", 0.0, 0.1667, 0.1102], ["C", 0.1667, 0.6667, 0.124], ["C", 0.3333, 0.0, 0.124], ["C", 0.1667, 0.1667, 0.124], ["C", 0.3333, 0.5, 0.124], ["C", 0.5, 0.8333, 0.124], ["C", 0.5, 0.3333, 0.124], ["C", 0.6667, 0.6667, 0.124], ["C", 0.8333, 0.0, 0.124], ["C", 0.6667, 0.1667, 0.124], ["C", 0.8333, 0.5, 0.124], ["C", 0.0, 0.8333, 0.124], ["C", 0.0, 0.3333, 0.124], ["Si", 0.1667, 0.6667, 0.1653], ["Si", 0.3333, 0.0, 0.1653], ["Si", 0.1667, 0.1667, 0.1653], ["Si", 0.3333, 0.5, 0.1653], ["Si", 0.5, 0.8333, 0.1653], ["Si", 0.5, 0.3333, 0.1653], ["Si", 0.6667, 0.6667, 0.1653], ["Si", 0.8333, 0.0, 0.1653], ["Si", 0.6667, 0.1667, 0.1653], ["Si", 0.8333, 0.5, 0.1653], ["Si", 0.0, 0.8333, 0.1653], ["Si", 0.0, 0.3333, 0.1653], ["C", 1.0, 0.5, 0.1789], ["C", 0.1667, 0.8333, 0.1789], ["C", 0.0, 0.0, 0.1789], ["C", 0.1667, 0.3333, 0.1789], ["C", 0.3333, 0.6667, 0.1789], ["C", 0.3333, 0.1667, 0.1789], ["C", 0.5, 0.5, 0.1789], ["C", 0.6667, 0.8333, 0.1789], ["C", 0.5, 1.0, 0.1789], ["C", 0.6667, 0.3333, 0.1789], ["C", 0.8333, 0.6667, 0.1789], ["C", 0.8333, 0.1667, 0.1789], ["Si", 1.0, 0.5, 0.2203], ["Si", 0.1667, 0.8333, 0.2203], ["Si", 0.0, 0.0, 0.2203], ["Si", 0.1667, 0.3333, 0.2203], ["Si", 0.3333, 0.6667, 0.2203], ["Si", 0.3333, 0.1667, 0.2203], ["Si", 0.5, 0.5, 0.2203], ["Si", 0.6667, 0.8333, 0.2203], ["Si", 0.5, 1.0, 0.2203], ["Si", 0.6667, 0.3333, 0.2203], ["Si", 0.8333, 0.6667, 0.2203], ["Si", 0.8333, 0.1667, 0.2203], ["C", 0.1667, 0.6667, 0.2341], ["C", 0.3333, 0.0, 0.2341], ["C", 0.1667, 0.1667, 0.2341], ["C", 0.3333, 0.5, 0.2341], ["C", 0.5, 0.8333, 0.2341], ["C", 0.5, 0.3333, 0.2341], ["C", 0.6667, 0.6667, 0.2341], ["C", 0.8333, 0.0, 0.2341], ["C", 0.6667, 0.1667, 0.2341], ["C", 0.8333, 0.5, 0.2341], ["C", 0.0, 0.8333, 0.2341], ["C", 0.0, 0.3333, 0.2341], ["H", 0.1667, 0.6667, 0.2575], ["H", 0.3333, 0.0, 0.2575], ["H", 0.1667, 0.1667, 0.2575], ["H", 0.3333, 0.5, 0.2575], ["H", 0.5, 0.8333, 0.2575], ["H", 0.5, 0.3333, 0.2575], ["H", 0.6667, 0.6667, 0.2575], ["H", 0.8333, 0.0, 0.2575], ["H", 0.6667, 0.1667, 0.2575], ["H", 0.8333, 0.5, 0.2575], ["H", 0.0, 0.8333, 0.2575], ["H", 0.0, 0.3333, 0.2575], ["Al", 0.062, 0.53, 0.839], ["La", 0.8097, 0.2987, 0.7087], ["O", 0.4726, 0.2729, 0.8285], ["La", 0.6023, 0.6109, 0.8719], ["O", 0.6607, 0.4253, 0.8919], ["Al", 0.7609, 0.7845, 0.7976], ["O", 0.0166, 0.1271, 0.8569], ["O", 0.0291, 0.5295, 0.963], ["O", 0.5862, 0.6622, 0.9169], ["Al", 0.984, 0.1853, 0.6548], ["O", 0.1242, 0.6966, 0.9129], ["O", 0.3195, 0.5683, 0.7491], ["La", 0.7195, 0.3649, 0.8445], ["O", 0.6166, 0.0895, 0.727], ["O", 0.8403, 0.5256, 0.6828], ["O", 0.8541, 0.6771, 0.6351], ["O", 0.8246, 0.2506, 0.873], ["O", 0.7583, 0.7975, 0.836], ["O", 0.3958, 0.9403, 0.7682], ["O", 0.0676, 0.567, 0.7112], ["O", 0.9064, 0.2548, 0.7546], ["La", 0.1877, 0.5244, 0.6708], ["O", 0.6757, 0.3552, 0.6352], ["O", 0.3375, 0.6743, 0.9689], ["Al", 0.7118, 0.5336, 0.7597], ["O", 0.8567, 0.1897, 0.9631], ["La", 0.2637, 0.3006, 0.8336], ["O", 0.0008, 0.5101, 0.6345], ["O", 0.6257, 0.8125, 0.965], ["O", 0.4249, 0.7733, 0.6855], ["Al", 0.3817, 0.6851, 0.8274], ["La", 0.4514, 0.3217, 0.9248], ["Al", 0.9904, 0.2457, 0.8822], ["N", 0.4248, 0.0763, 0.9142], ["Al", 0.4541, 0.5736, 0.7723], ["O", 0.3288, 0.1493, 0.9654], ["La", 0.3524, 0.8503, 0.8868], ["O", 0.9926, 0.998, 0.6375], ["O", 0.1684, 0.2312, 0.7863], ["Al", 0.1267, 0.9419, 0.7186], ["O", 0.9543, 0.6035, 0.8511], ["Al", 0.9561, 0.6565, 0.71], ["O", 0.1184, 0.4254, 0.8595], ["Al", 0.0218, 0.2191, 0.9429], ["O", 0.3376, 0.6706, 0.6326], ["O", 0.8748, 0.9647, 0.7858], ["Al", 0.1942, 0.6541, 0.9443], ["O", 0.1549, 0.8383, 0.6356], ["Al", 0.8413, 0.5046, 0.6459], ["N", 0.6935, 0.166, 0.8062], ["Al", 0.0621, 0.0443, 0.7793], ["O", 0.3312, 0.4019, 0.6882], ["La", 0.0496, 0.7016, 0.7872], ["O", 0.1069, 0.3504, 0.9116], ["N", 0.8225, 0.168, 0.6402], ["O", 0.795, 0.6317, 0.7284], ["O", 0.8414, 0.6883, 0.9616], ["Al", 0.3218, 0.3339, 0.6518], ["La", 0.6759, 0.1412, 0.9222], ["La", 0.8146, 0.8718, 0.9311], ["La", 0.5967, 0.5214, 0.6922], ["O", 0.0847, 0.7832, 0.739], ["O", 0.3079, 0.0098, 0.7099], ["Al", 0.4692, 0.6531, 0.9457], ["La", 0.3995, 0.0263, 0.8158], ["O", 0.4845, 0.4884, 0.6368], ["La", 0.8779, 0.5674, 0.9219], ["O", 0.5218, 0.4632, 0.7569], ["O", 0.6101, 0.7462, 0.7753], ["O", 0.1151, 0.938, 0.8007], ["La", 0.4721, 0.1937, 0.7447], ["O", 0.3949, 0.5438, 0.8094], ["N", 0.5691, 0.3081, 0.7028], ["O", 0.213, 0.6753, 0.821], ["O", 0.5038, 0.0059, 0.9658], ["N", 0.1567, 0.3266, 0.6373], ["O", 0.9545, 0.4474, 0.807], ["O", 0.0065, 0.0411, 0.9625], ["La", 0.1451, 0.3168, 0.7374], ["O", 0.1025, 0.0611, 0.7405], ["La", 0.3217, 0.7843, 0.7287], ["O", 0.3867, 0.6454, 0.8646], ["Al", 0.8329, 0.3127, 0.7833], ["O", 0.749, 0.3901, 0.7611], ["O", 0.009, 0.2561, 0.6915], ["La", 0.738, 0.0185, 0.8461], ["O", 0.8618, 0.7522, 0.8947], ["O", 0.6677, 0.3428, 0.9596], ["O", 0.4927, 0.9682, 0.634], ["O", 0.3595, 0.3991, 0.8837], ["Al", 0.352, 0.0088, 0.9498], ["Al", 0.0092, 0.8478, 0.6506], ["O", 0.0125, 0.8329, 0.689], ["La", 0.0143, 0.8745, 0.8569], ["O", 0.1708, 0.3336, 0.9653], ["Al", 0.26, 0.4939, 0.8903], ["O", 0.6083, 0.952, 0.8894], ["O", 0.3208, 0.6258, 0.9199], ["O", 0.4797, 0.5062, 0.9641], ["O", 0.9025, 0.1072, 0.9126], ["N", 0.332, 0.1784, 0.6386], ["O", 0.6441, 0.8161, 0.6359], ["Al", 0.4926, 0.8159, 0.6499], ["O", 0.5058, 0.8715, 0.8241], ["La", 0.4632, 0.1174, 0.6681], ["La", 0.6654, 0.9957, 0.7678], ["O", 0.206, 0.8379, 0.9639], ["O", 0.2488, 0.9437, 0.8555], ["O", 0.8021, 0.6461, 0.7902]]}, "structure_after_r2scan": {"lattice_angstrom": [[9.228, 5.328, 0.0], [-9.228, 5.328, 0.0], [0.0, 0.0, 45.71]], "sites_fractional": [["Si", 0.0031, 0.4986, 0.5978], ["Si", 0.1674, 0.8338, 0.5999], ["Si", 0.9971, 1.0, 0.5998], ["Si", 0.1611, 0.3287, 0.5994], ["Si", 0.3319, 0.6628, 0.5967], ["Si", 0.3313, 0.1652, 0.6011], ["Si", 0.4969, 0.4961, 0.6004], ["Si", 0.6647, 0.8299, 0.6004], ["Si", 0.499, 0.9934, 0.5986], ["Si", 0.6615, 0.3307, 0.5992], ["Si", 0.8336, 0.6665, 0.5981], ["Si", 0.8277, 0.1657, 0.6041], ["C", 0.1665, 0.6676, 0.5852], ["C", 0.3332, 0.9986, 0.5865], ["C", 0.1638, 0.1628, 0.5859], ["C", 0.331, 0.4955, 0.5854], ["C", 0.5002, 0.8296, 0.5845], ["C", 0.4973, 0.3316, 0.5857], ["C", 0.6654, 0.6636, 0.5868], ["C", 0.8305, 0.9989, 0.5873], ["C", 0.6637, 0.1644, 0.5869], ["C", 0.8331, 0.4989, 0.5857], ["C", 0.9995, 0.834, 0.5862], ["C", 0.996, 0.3299, 0.5858], ["Si", 0.1667, 0.6671, 0.5441], ["Si", 0.3334, 0.0001, 0.5448], ["Si", 0.1659, 0.1658, 0.5447], ["Si", 0.3328, 0.4985, 0.5443], ["Si", 0.5006, 0.833, 0.5439], ["Si", 0.4991, 0.3327, 0.5447], ["Si", 0.6661, 0.6659, 0.5448], ["Si", 0.8329, 0.0004, 0.5454], ["Si", 0.6665, 0.1663, 0.5451], ["Si", 0.8329, 0.4995, 0.5442], ["Si", 0.0001, 0.8341, 0.5444], ["Si", 0.9988, 0.3319, 0.5448], ["C", 0.1667, 0.5, 0.5308], ["C", 0.3333, 0.8333, 0.5308], ["C", 0.1667, 1.0, 0.5308], ["C", 0.3333, 0.3333, 0.5308], ["C", 0.5, 0.6667, 0.5308], ["C", 0.5, 0.1667, 0.5308], ["C", 0.6667, 0.5, 0.5308], ["C", 0.8333, 0.8333, 0.5308], ["C", 0.6667, 1.0, 0.5308], ["C", 0.8333, 0.3333, 0.5308], ["C", 0.0, 0.6667, 0.5308], ["C", 0.0, 0.1667, 0.5308], ["Si", 0.1667, 0.5, 0.4894], ["Si", 0.3333, 0.8333, 0.4894], ["Si", 0.1667, 1.0, 0.4894], ["Si", 0.3333, 0.3333, 0.4894], ["Si", 0.5, 0.6667, 0.4894], ["Si", 0.5, 0.1667, 0.4894], ["Si", 0.6667, 0.5, 0.4894], ["Si", 0.8333, 0.8333, 0.4894], ["Si", 0.6667, 1.0, 0.4894], ["Si", 0.8333, 0.3333, 0.4894], ["Si", 0.0, 0.6667, 0.4894], ["Si", 0.0, 0.1667, 0.4894], ["C", 0.1667, 0.6667, 0.4756], ["C", 0.3333, 0.0, 0.4756], ["C", 0.1667, 0.1667, 0.4756], ["C", 0.3333, 0.5, 0.4756], ["C", 0.5, 0.8333, 0.4756], ["C", 0.5, 0.3333, 0.4756], ["C", 0.6667, 0.6667, 0.4756], ["C", 0.8333, 0.0, 0.4756], ["C", 0.6667, 0.1667, 0.4756], ["C", 0.8333, 0.5, 0.4756], ["C", 0.0, 0.8333, 0.4756], ["C", 0.0, 0.3333, 0.4756], ["Si", 0.1667, 0.6667, 0.4343], ["Si", 0.3333, 0.0, 0.4343], ["Si", 0.1667, 0.1667, 0.4343], ["Si", 0.3333, 0.5, 0.4343], ["Si", 0.5, 0.8333, 0.4343], ["Si", 0.5, 0.3333, 0.4343], ["Si", 0.6667, 0.6667, 0.4343], ["Si", 0.8333, 0.0, 0.4343], ["Si", 0.6667, 0.1667, 0.4343], ["Si", 0.8333, 0.5, 0.4343], ["Si", 0.0, 0.8333, 0.4343], ["Si", 0.0, 0.3333, 0.4343], ["C", 1.0, 0.5, 0.4206], ["C", 0.1667, 0.8333, 0.4206], ["C", 0.0, 0.0, 0.4206], ["C", 0.1667, 0.3333, 0.4206], ["C", 0.3333, 0.6667, 0.4206], ["C", 0.3333, 0.1667, 0.4206], ["C", 0.5, 0.5, 0.4206], ["C", 0.6667, 0.8333, 0.4206], ["C", 0.5, 1.0, 0.4206], ["C", 0.6667, 0.3333, 0.4206], ["C", 0.8333, 0.6667, 0.4206], ["C", 0.8333, 0.1667, 0.4206], ["Si", 1.0, 0.5, 0.3792], ["Si", 0.1667, 0.8333, 0.3792], ["Si", 0.0, 0.0, 0.3792], ["Si", 0.1667, 0.3333, 0.3792], ["Si", 0.3333, 0.6667, 0.3792], ["Si", 0.3333, 0.1667, 0.3792], ["Si", 0.5, 0.5, 0.3792], ["Si", 0.6667, 0.8333, 0.3792], ["Si", 0.5, 1.0, 0.3792], ["Si", 0.6667, 0.3333, 0.3792], ["Si", 0.8333, 0.6667, 0.3792], ["Si", 0.8333, 0.1667, 0.3792], ["C", 0.1667, 0.6667, 0.3654], ["C", 0.3333, 0.0, 0.3654], ["C", 0.1667, 0.1667, 0.3654], ["C", 0.3333, 0.5, 0.3654], ["C", 0.5, 0.8333, 0.3654], ["C", 0.5, 0.3333, 0.3654], ["C", 0.6667, 0.6667, 0.3654], ["C", 0.8333, 0.0, 0.3654], ["C", 0.6667, 0.1667, 0.3654], ["C", 0.8333, 0.5, 0.3654], ["C", 0.0, 0.8333, 0.3654], ["C", 0.0, 0.3333, 0.3654], ["H", 0.1667, 0.6667, 0.342], ["H", 0.3333, 0.0, 0.342], ["H", 0.1667, 0.1667, 0.342], ["H", 0.3333, 0.5, 0.342], ["H", 0.5, 0.8333, 0.342], ["H", 0.5, 0.3333, 0.342], ["H", 0.6667, 0.6667, 0.342], ["H", 0.8333, 0.0, 0.342], ["H", 0.6667, 0.1667, 0.342], ["H", 0.8333, 0.5, 0.342], ["H", 0.0, 0.8333, 0.342], ["H", 0.0, 0.3333, 0.342], ["Si", 0.0036, 0.5007, 0.9996], ["Si", 0.1695, 0.8369, 0.9993], ["Si", 0.0043, 0.0097, 0.9992], ["Si", 0.1687, 0.3389, 0.0012], ["Si", 0.3333, 0.6682, 0.0018], ["Si", 0.3349, 0.1682, 0.0013], ["Si", 0.4986, 0.4986, 0.0007], ["Si", 0.6607, 0.8298, 0.0003], ["Si", 0.5029, 0.0012, 0.0015], ["Si", 0.6687, 0.3357, 0.9965], ["Si", 0.8366, 0.6704, 0.9985], ["Si", 0.8355, 0.1702, 0.9996], ["C", 0.1666, 0.6691, 0.0137], ["C", 0.3352, 0.0016, 0.0146], ["C", 0.1696, 0.1717, 0.0139], ["C", 0.3346, 0.502, 0.0149], ["C", 0.4997, 0.8342, 0.0148], ["C", 0.5031, 0.3345, 0.0131], ["C", 0.6678, 0.6665, 0.0133], ["C", 0.8315, 0.9996, 0.0126], ["C", 0.6696, 0.1707, 0.0128], ["C", 0.8352, 0.5018, 0.0118], ["C", 0.0025, 0.8392, 0.0123], ["C", 0.0005, 0.3344, 0.0144], ["Si", 0.1663, 0.6671, 0.055], ["Si", 0.3334, 0.9999, 0.0554], ["Si", 0.167, 0.1673, 0.0552], ["Si", 0.3333, 0.5, 0.0556], ["Si", 0.4999, 0.8333, 0.0556], ["Si", 0.5012, 0.3335, 0.0547], ["Si", 0.6671, 0.6665, 0.0548], ["Si", 0.8326, 0.9995, 0.0546], ["Si", 0.6675, 0.1681, 0.0546], ["Si", 0.8332, 0.4998, 0.0541], ["Si", 0.0004, 0.8345, 0.0543], ["Si", 0.9997, 0.3335, 0.0553], ["C", 0.1667, 0.5, 0.0687], ["C", 0.3333, 0.8333, 0.0687], ["C", 0.1667, 1.0, 0.0687], ["C", 0.3333, 0.3333, 0.0687], ["C", 0.5, 0.6667, 0.0687], ["C", 0.5, 0.1667, 0.0687], ["C", 0.6667, 0.5, 0.0687], ["C", 0.8333, 0.8333, 0.0687], ["C", 0.6667, 1.0, 0.0687], ["C", 0.8333, 0.3333, 0.0687], ["C", 0.0, 0.6667, 0.0687], ["C", 0.0, 0.1667, 0.0687], ["Si", 0.1667, 0.5, 0.1102], ["Si", 0.3333, 0.8333, 0.1102], ["Si", 0.1667, 1.0, 0.1102], ["Si", 0.3333, 0.3333, 0.1102], ["Si", 0.5, 0.6667, 0.1102], ["Si", 0.5, 0.1667, 0.1102], ["Si", 0.6667, 0.5, 0.1102], ["Si", 0.8333, 0.8333, 0.1102], ["Si", 0.6667, 1.0, 0.1102], ["Si", 0.8333, 0.3333, 0.1102], ["Si", 0.0, 0.6667, 0.1102], ["Si", 0.0, 0.1667, 0.1102], ["C", 0.1667, 0.6667, 0.124], ["C", 0.3333, 0.0, 0.124], ["C", 0.1667, 0.1667, 0.124], ["C", 0.3333, 0.5, 0.124], ["C", 0.5, 0.8333, 0.124], ["C", 0.5, 0.3333, 0.124], ["C", 0.6667, 0.6667, 0.124], ["C", 0.8333, 0.0, 0.124], ["C", 0.6667, 0.1667, 0.124], ["C", 0.8333, 0.5, 0.124], ["C", 0.0, 0.8333, 0.124], ["C", 0.0, 0.3333, 0.124], ["Si", 0.1667, 0.6667, 0.1653], ["Si", 0.3333, 0.0, 0.1653], ["Si", 0.1667, 0.1667, 0.1653], ["Si", 0.3333, 0.5, 0.1653], ["Si", 0.5, 0.8333, 0.1653], ["Si", 0.5, 0.3333, 0.1653], ["Si", 0.6667, 0.6667, 0.1653], ["Si", 0.8333, 0.0, 0.1653], ["Si", 0.6667, 0.1667, 0.1653], ["Si", 0.8333, 0.5, 0.1653], ["Si", 0.0, 0.8333, 0.1653], ["Si", 0.0, 0.3333, 0.1653], ["C", 1.0, 0.5, 0.1789], ["C", 0.1667, 0.8333, 0.1789], ["C", 0.0, 0.0, 0.1789], ["C", 0.1667, 0.3333, 0.1789], ["C", 0.3333, 0.6667, 0.1789], ["C", 0.3333, 0.1667, 0.1789], ["C", 0.5, 0.5, 0.1789], ["C", 0.6667, 0.8333, 0.1789], ["C", 0.5, 1.0, 0.1789], ["C", 0.6667, 0.3333, 0.1789], ["C", 0.8333, 0.6667, 0.1789], ["C", 0.8333, 0.1667, 0.1789], ["Si", 1.0, 0.5, 0.2203], ["Si", 0.1667, 0.8333, 0.2203], ["Si", 0.0, 0.0, 0.2203], ["Si", 0.1667, 0.3333, 0.2203], ["Si", 0.3333, 0.6667, 0.2203], ["Si", 0.3333, 0.1667, 0.2203], ["Si", 0.5, 0.5, 0.2203], ["Si", 0.6667, 0.8333, 0.2203], ["Si", 0.5, 1.0, 0.2203], ["Si", 0.6667, 0.3333, 0.2203], ["Si", 0.8333, 0.6667, 0.2203], ["Si", 0.8333, 0.1667, 0.2203], ["C", 0.1667, 0.6667, 0.2341], ["C", 0.3333, 0.0, 0.2341], ["C", 0.1667, 0.1667, 0.2341], ["C", 0.3333, 0.5, 0.2341], ["C", 0.5, 0.8333, 0.2341], ["C", 0.5, 0.3333, 0.2341], ["C", 0.6667, 0.6667, 0.2341], ["C", 0.8333, 0.0, 0.2341], ["C", 0.6667, 0.1667, 0.2341], ["C", 0.8333, 0.5, 0.2341], ["C", 0.0, 0.8333, 0.2341], ["C", 0.0, 0.3333, 0.2341], ["H", 0.1667, 0.6667, 0.2575], ["H", 0.3333, 0.0, 0.2575], ["H", 0.1667, 0.1667, 0.2575], ["H", 0.3333, 0.5, 0.2575], ["H", 0.5, 0.8333, 0.2575], ["H", 0.5, 0.3333, 0.2575], ["H", 0.6667, 0.6667, 0.2575], ["H", 0.8333, 0.0, 0.2575], ["H", 0.6667, 0.1667, 0.2575], ["H", 0.8333, 0.5, 0.2575], ["H", 0.0, 0.8333, 0.2575], ["H", 0.0, 0.3333, 0.2575], ["Al", 0.0675, 0.501, 0.8375], ["La", 0.7936, 0.2462, 0.7034], ["O", 0.4728, 0.2359, 0.8293], ["La", 0.6085, 0.5897, 0.8727], ["O", 0.6747, 0.4055, 0.8924], ["Al", 0.7554, 0.751, 0.7987], ["O", 0.0201, 0.1012, 0.8588], ["O", 0.0213, 0.5, 0.9638], ["O", 0.6101, 0.6541, 0.9176], ["Al", 0.987, 0.1664, 0.654], ["O", 0.1291, 0.617, 0.9137], ["O", 0.3173, 0.5392, 0.7503], ["La", 0.7251, 0.3425, 0.843], ["O", 0.6083, 0.0469, 0.7265], ["O", 0.8383, 0.4955, 0.6832], ["O", 0.8542, 0.6688, 0.6357], ["O", 0.8279, 0.2288, 0.8719], ["O", 0.7566, 0.763, 0.8374], ["O", 0.3914, 0.9098, 0.7698], ["O", 0.0714, 0.5463, 0.7107], ["O", 0.8978, 0.2211, 0.7529], ["La", 0.1845, 0.5109, 0.6699], ["O", 0.6756, 0.3527, 0.6349], ["O", 0.3345, 0.6564, 0.9659], ["Al", 0.7086, 0.503, 0.7604], ["O", 0.8497, 0.1784, 0.9634], ["La", 0.2689, 0.2686, 0.8324], ["O", 0.0038, 0.509, 0.6341], ["O", 0.6322, 0.807, 0.9644], ["O", 0.4157, 0.767, 0.6849], ["Al", 0.388, 0.6581, 0.8273], ["La", 0.4659, 0.3145, 0.9249], ["Al", 0.9916, 0.2258, 0.8824], ["N", 0.4215, 0.064, 0.9147], ["Al", 0.4527, 0.5413, 0.7727], ["O", 0.3356, 0.1562, 0.9653], ["La", 0.3428, 0.8155, 0.8939], ["O", 0.9913, 0.9906, 0.6382], ["O", 0.1634, 0.2047, 0.7863], ["Al", 0.109, 0.9076, 0.7211], ["O", 0.9635, 0.5839, 0.8473], ["Al", 0.9496, 0.6235, 0.7108], ["O", 0.1215, 0.3963, 0.859], ["Al", 0.0113, 0.2008, 0.9444], ["O", 0.3355, 0.6662, 0.6325], ["O", 0.8689, 0.9358, 0.7896], ["Al", 0.1768, 0.5211, 0.9415], ["O", 0.1564, 0.8399, 0.636], ["Al", 0.8417, 0.4949, 0.646], ["N", 0.6942, 0.1367, 0.8063], ["Al", 0.0544, 0.0174, 0.7806], ["O", 0.3317, 0.3893, 0.6879], ["La", 0.0505, 0.6766, 0.7891], ["O", 0.0981, 0.3432, 0.9131], ["N", 0.8299, 0.1678, 0.641], ["O", 0.7866, 0.5979, 0.7285], ["O", 0.8449, 0.68, 0.9627], ["Al", 0.3229, 0.3289, 0.6512], ["La", 0.6705, 0.1265, 0.9214], ["La", 0.8299, 0.8586, 0.9314], ["La", 0.5918, 0.4849, 0.6925], ["O", 0.0712, 0.7483, 0.7404], ["O", 0.2916, 0.9793, 0.7134], ["Al", 0.4859, 0.642, 0.946], ["La", 0.4055, 0.9903, 0.8177], ["O", 0.4823, 0.4844, 0.6364], ["La", 0.8936, 0.5547, 0.9249], ["O", 0.5176, 0.4283, 0.7579], ["O", 0.611, 0.7131, 0.7746], ["O", 0.1153, 0.9171, 0.8023], ["La", 0.4752, 0.1633, 0.7459], ["O", 0.4051, 0.5151, 0.8108], ["N", 0.5574, 0.2665, 0.7024], ["O", 0.2191, 0.6414, 0.8188], ["O", 0.4974, 0.9988, 0.9657], ["N", 0.1561, 0.318, 0.6369], ["O", 0.9566, 0.4148, 0.8061], ["O", 0.0109, 0.0431, 0.9634], ["La", 0.1375, 0.2896, 0.7373], ["O", 0.0786, 0.025, 0.7418], ["La", 0.318, 0.7572, 0.7298], ["O", 0.3884, 0.6271, 0.8651], ["Al", 0.8314, 0.2826, 0.7821], ["O", 0.7419, 0.3578, 0.7618], ["O", 0.0084, 0.2225, 0.6914], ["La", 0.7425, 0.9951, 0.8458], ["O", 0.8894, 0.7414, 0.8964], ["O", 0.6691, 0.3369, 0.9601], ["O", 0.4943, 0.9646, 0.6344], ["O", 0.3611, 0.3708, 0.8816], ["Al", 0.3456, 0.0053, 0.9507], ["Al", 0.0042, 0.8362, 0.6516], ["O", 0.0053, 0.8064, 0.6897], ["La", 0.0203, 0.8509, 0.8557], ["O", 0.1598, 0.3469, 0.9649], ["Al", 0.2666, 0.4687, 0.8874], ["O", 0.6016, 0.936, 0.8889], ["O", 0.3406, 0.567, 0.9201], ["O", 0.4852, 0.4947, 0.965], ["O", 0.9046, 0.0934, 0.9132], ["N", 0.3312, 0.1734, 0.6383], ["O", 0.6445, 0.8139, 0.636], ["Al", 0.4904, 0.8084, 0.6499], ["O", 0.5189, 0.8398, 0.8215], ["La", 0.4179, 0.0722, 0.6694], ["La", 0.6637, 0.963, 0.7682], ["O", 0.1872, 0.8527, 0.9635], ["O", 0.2494, 0.891, 0.8569], ["O", 0.7996, 0.615, 0.7911]]}, "definitions": "The barrier for holes is the channel's valence edge less the insulator's, and that for electrons is the insulator's conduction edge less the channel's. By our own rule, the glass's valence edge passes over one filled level for every 20 anions, which in oxides usually puts it 0.2 to 0.7 eV under the highest, and with nitrogen can put it further. Its conduction edge passes over up to as many empty levels that are spread over fewer than ten atoms.", "run_times": ["r²SCAN and HSE06 on the channel's crystal (8 atoms): 8 s on 16 vCPUs (Intel Xeon).", "melt, quench and vibrations of the glass with PET-MAD, 6 runs (107 atoms): 2,384 to 3,358 s each on 4 vCPUs (AMD EPYC).", "r²SCAN relaxation of the glass in the DFT code, 6 runs (107 atoms): 308 to 1,019 s each on 16 vCPUs (AMD EPYC, Intel Xeon).", "levels of the glass in the DFT code, once with HSE06 and twice with dielectric-dependent PBE0, 6 runs (107 atoms): 234 to 487 s each on 16 vCPUs (AMD EPYC, Intel Xeon).", "melt and quench of the insulator on the channel with PET-MAD, 10 runs (277 atoms): 1,356 to 2,266 s each on 16 vCPUs (AMD EPYC).", "r²SCAN relaxation of the stack in the DFT code, 10 runs (373 atoms): 287 to 717 s each on 16 vCPUs (AMD EPYC, Intel Xeon)."]}